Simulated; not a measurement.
{"formula": "Mg4B6O12Se", "space_group": "I-43m", "property": "large polarons", "method": {"name": "r²SCAN, by Fröhlich's model and Feynman's solution of it, from the band masses, the Born charges and the vibrations at Γ", "program": "dft", "known_error": "In our tests on six simple semiconductors and halides, the electrons' coupling lay within 20% of the value that follows from measurements in five (listed by Devreese, arXiv:cond-mat/0004497) and was half of it in CuCl (whose measured phonon we took from memory), and holes, edges of d or f bands and compounds of Pb, Bi or Po weren't tested."}, "notes": ["Spin–orbit coupling is left out. Where an edge is made of the levels of Se, other than s levels, it can change that carrier's mass severalfold, and the other values change with the mass.", "Masses are in electron masses, at the polar phonons' energy from each band edge, and α is the Fröhlich coupling. The model leaves out short-range forces, which can trap a carrier whatever its α.", "The remaining notes are on the crystal's structure and ground state.", "The gap in r²SCAN is typically 20 to 30% too narrow, by our tests."], "caution": "Some of these results are doubtful; see the notes after them.", "values": {"electron_frohlich_coupling": 2.13, "electron_polaron_binding_meV": 174, "electron_polaron_mass_m_e": 0.72, "hole_frohlich_coupling": 5.09, "hole_polaron_binding_meV": 436, "hole_polaron_mass_m_e": 14, "mean_longitudinal_polar_phonon_meV": 79}, "structure": {"cell": {"a": 7.729}, "sites": [["Mg", "8c", 0.1868, 0.1868, 0.1868], ["B", "12d", 0.25, 0.5, 0], ["O", "24g", 0.1461, 0.1461, 0.4339], ["Se", "2a", 0, 0, 0]], "relaxed_in": "r²SCAN", "starting_structure": "a guess, made by putting other elements into another crystal's structure, and relaxing or resizing it with learned potentials"}, "ground_state": {"method": "r²SCAN", "program": "dft", "energy_above_hull_meV_per_atom": 0, "magnetic_order": "none"}, "notes_on_the_results": {"notes": ["ε∞ is 2.92 and ε₀ is 8.16, and 1/ε∞ − 1/ε₀, as a mean over directions, is 0.220. The longitudinal polar modes that screen most lie between 24 and 142 meV. One mean stands for them only roughly.", "Electrons, at Γ: the conductivity mass is 0.48, and α uses ⟨√m⟩² = 0.48. Summed over the polar modes, α is 2.13, and with a mean phonon of 79 meV the length √(ħ/2mω) is 10.0 Å. The polaron is bound by 174 meV, and its mass is 0.72.", "Holes, at Γ: the conductivity mass is 3.2, and α uses ⟨√m⟩² = 2.7, over 3 bands. Summed over the polar modes, α is 5.09, and with a mean phonon of 79 meV the length √(ħ/2mω) is 4.2 Å. The polaron is bound by 436 meV, and its mass is 14. The bands' mixing, which is left out, would make the polaron heavier. By direction and band, the masses run from about 0.85 to 5.8 or more, so one mass stands for them only roughly. So heavy a carrier, with so short a length, may really be a small polaron, which this model doesn't describe."]}, "run_times": {"this_property": ["r²SCAN DFPT Γ-point phonons, permittivity and Born charges with their ground state (23 atoms, 4×4×4 k-mesh, further k-points of its own for the field's response): 31 s on 16 vCPUs (AMD EPYC).", "r²SCAN single point with band energies (23 atoms, 4×4×4 k-mesh, bands at 49 k-points): 9 s on 16 vCPUs (AMD EPYC).", "Together these used 11 vCPU-minutes."]}}